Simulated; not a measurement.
{"formula": "MgFe2Cr3O8", "space_group": "Cm", "property": "band gap", "method": {"name": "HSE06, without phonons or spin–orbit coupling", "program": "dft", "known_error": "In our tests on 44 magnetic insulators of 3d metals, HSE06 missed the measured gap, mostly an edge of absorption, by 0.7 eV on average, and was usually too wide."}, "notes": ["Whether the gap is direct is judged in the zone of the magnetic cell, which is twice as large as the crystal's primitive cell and folds its bands.", "The remaining notes are on the crystal's structure and ground state.", "r²SCAN+U can choose the wrong magnetic order, or give one to a crystal that really has none.", "With a U, an order of the d orbitals can distort a crystal far more than it really does."], "structure": {"cell": {"a": 10.271, "b": 5.931, "c": 5.913, "beta": 124.68}, "sites": [["Mg", "2a", 0, 0, 0], ["Fe", "2a", 0.2482, 0, 0.7503], ["Fe", "2a", 0.6233, 0, 0.8718], ["Cr", "2a", 0.6258, 0, 0.3717], ["Cr", "4b", 0.3744, 0.2502, 0.3729], ["O", "2a", 0.3856, 0, 0.6098], ["O", "2a", 0.3884, 0, 0.1606], ["O", "2a", 0.8641, 0, 0.1363], ["O", "2a", 0.8636, 0, 0.5903], ["O", "4b", 0.1105, 0.2721, 0.6047], ["O", "4b", 0.137, 0.2692, 0.1375]], "relaxed_in": "r²SCAN+U (U = 2.5 eV on Fe and 1 eV on Cr)", "starting_structure": "a calculated one from the Materials Project"}, "values": {"band_gap_eV": 2.05, "gap_type": "indirect, but nearly direct", "least_direct_gap_eV": 2.07, "sizes_of_the_largest_moments_within_atomic_spheres_μB": {"Fe": 4.03, "Cr": 2.48, "O": 0.1}}, "ground_state": {"method": "r²SCAN+U", "program": "dft", "energy_above_hull_meV_per_atom": 11, "band_gap_eV": 1.5, "magnetic_order": "antiferromagnetic"}, "notes_on_the_results": {"notes": ["The remaining notes are on the crystal's structure and ground state.", "The crystal's structure is within 0.1 Å of space group R3m.", "The crystal's relaxation began in space group R3m with 14 atoms in the primitive cell, and didn't keep that symmetry."]}, "run_times": {"this_property": ["HSE06 single point with band energies (28 atoms, 24 k-points, bands at 3 k-points, spin-polarised): 2.0 min on 16 vCPUs (AMD EPYC)."]}}